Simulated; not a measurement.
{"formula": "RbAu(SeO4)2", "space_group": "C2/m", "property": "Seebeck coefficient against doping and temperature", "of": {"carriers": "holes"}, "method": {"name": "Boltzmann equation at a constant relaxation time, on HSE06's bands with spin–orbit coupling, as our own script fitted them to its levels and r²SCAN's", "program": "The DFT code and BoltzTraP2 26.3.1", "known_error": "In our only tests with gaps over 1 eV in r²SCAN, on three oxides and TiCoSb, whose gaps reach 2.2 eV, it fell short of all 14 measured coefficients, typically by a third."}, "notes": ["BoltzTraP2 interpolated the bands from 210 k-points that symmetry leaves distinct, and misses further points near the edges by about 1 meV.", "Each mass is that of one parabolic band with as many holes and the same conductivity or Seebeck coefficient.", "While one sign of carrier conducts, the coefficient depends on how the relaxation time changes with energy, and not on its length. The second set of values has scattering in proportion to the density of states, which in doped crystals missed measurements by more, nearly always falling short, and sometimes had the wrong sign.", "Doping only moves the Fermi level in the static crystal's bands, which is crude at 10²¹ per cm³. Phonon drag and polarons are left out, and whether the crystal can be so doped or so heated isn't calculated.", "The remaining notes are on the crystal's structure and ground state.", "In our tests on compounds of Rh, Ir, Pd, Pt or Au with oxygen or a halogen, the gap in r²SCAN was typically 30 to 50% narrower than HSE06's, which may itself be too wide."], "caution": "Some of these results are doubtful; see the notes after them.", "values": {"net_doping_per_cm3": [1e+18, 1e+19, 1e+20, 1e+21], "seebeck_coefficient_microvolt_per_K": {"300 K": [762, 564, 365, 164], "600 K": [792, 594, 395, 191], "900 K": [807, 609, 410, 207]}, "seebeck_coefficient_with_scattering_by_density_of_states_microvolt_per_K": {"300 K": [783, 584, 386, 188], "600 K": [797, 599, 400, 192], "900 K": [801, 603, 404, 198]}, "seebeck_coefficient_by_axis_microvolt_per_K": {"best conducting": {"300 K": [768, 570, 371, 169], "600 K": [795, 597, 398, 193], "900 K": [808, 610, 411, 207]}, "second": {"300 K": [686, 488, 288, 74], "600 K": [730, 531, 333, 132], "900 K": [781, 583, 385, 193]}, "third": {"300 K": [736, 537, 338, 132], "600 K": [780, 582, 383, 179], "900 K": [846, 648, 450, 259]}}, "conductivity_over_relaxation_time_1e18_per_ohm_m_s": {"300 K": [0.0049, 0.049, 0.49, 4.7], "600 K": [0.0042, 0.042, 0.41, 4.0], "900 K": [0.0034, 0.034, 0.33, 3.1]}, "conductivity_over_relaxation_time_by_axis_1e18_per_ohm_m_s": {"best conducting": {"300 K": [0.014, 0.14, 1.4, 13], "600 K": [0.012, 0.12, 1.2, 11], "900 K": [0.0097, 0.096, 0.96, 9.1]}, "second": {"300 K": [0.0011, 0.011, 0.11, 0.72], "600 K": [0.00052, 0.0052, 0.051, 0.39], "900 K": [0.00034, 0.0034, 0.033, 0.28]}, "third": {"300 K": [0.00012, 0.0012, 0.012, 0.1], "600 K": [8.5e-05, 0.00085, 0.0084, 0.075], "900 K": [7.1e-05, 0.00071, 0.0071, 0.066]}}, "fermi_level_below_the_valence_band_top_eV": {"300 K": [-0.18, -0.12, -0.06, 0.01], "600 K": [-0.4, -0.28, -0.16, -0.03], "900 K": [-0.62, -0.44, -0.27, -0.07]}, "conductivity_mass_in_electron_masses": {"300 K": [5.7, 5.7, 5.8, 6.0], "600 K": [6.8, 6.8, 6.8, 7.1], "900 K": [8.4, 8.4, 8.5, 9.0]}, "seebeck_mass_in_electron_masses": {"300 K": [8.0, 8.0, 7.9, 6.9], "600 K": [5.1, 5.1, 5.0, 4.4], "900 K": [3.8, 3.8, 3.8, 3.4]}, "highest_power_factor_over_relaxation_time_1e10_W_per_m_K2_s": {"300 K": 13, "600 K": 14, "900 K": 14}, "doping_at_that_power_factor_per_cm3": {"300 K": 8e+20, "600 K": 1e+21, "900 K": 1e+21}, "seebeck_coefficient_at_that_power_factor_microvolt_per_K": {"300 K": 184, "600 K": 195, "900 K": 207}, "gap_of_these_bands_eV": 3.27}, "structure": {"cell": {"a": 10.772, "b": 5.27, "c": 7.485, "beta": 116.6}, "sites": [["Rb", "2a", 0, 0, 0], ["Au", "2d", 0, 0.5, 0.5], ["Se", "4i", 0.1991, 0, 0.6552], ["O", "4i", 0.1739, 0, 0.4264], ["O", "4i", 0.3557, 0, 0.8302], ["O", "8j", 0.117, 0.2486, 0.7062]], "relaxed_in": "r²SCAN", "starting_structure": "a measured one from the Crystallography Open Database"}, "ground_state": {"method": "r²SCAN", "program": "dft", "energy_above_hull_meV_per_atom": 0, "magnetic_order": "none"}, "notes_on_the_results": {"notes": ["The holes are so heavy that they may hop rather than move in bands, which the calculation assumes.", "The bands are r²SCAN's, corrected by a fit to HSE06's own levels at 42 k-points. Near the edges the fit misses a point that is left out of it by about 3 meV, on average.", "The bands have a gap of 3.27 eV, against a gap of 1.93 eV in r²SCAN with spin–orbit coupling.", "Within 0.3 eV of their top, the valence bands have maxima at the zone-boundary point k = (0.5, 0.5, 0) (one valley) and at the zone-boundary point k = (1, 0, −0.5) (one valley, 0.13 eV lower). Here k is in the reciprocal axes of the conventional cell. Valleys with a barrier of under 15 meV between them count as one.", "The values without an axis are for grains of all orientations side by side. In so low a symmetry the axes are the conductivity's principal ones, which are found anew at each doping and temperature. It can conduct under 5% as well along the second and along the third as it does at best, so the coefficient there is of little use.", "The highest power factor is sought among the dopings of 10¹⁷ to 10²¹ per cm³ that give the coefficient the carriers' own sign, and leave the Fermi level within 0.5 eV of the gap. At 900 K it is still rising at one of those limits."]}, "run_times": {"this_property": ["r²SCAN+SOC single point with band energies, 4 runs (12 atoms, 60 k-points): from 11 s (bands at 12 k-points) to 25 s (bands at 89 k-points) on 16 vCPUs (Intel Xeon), summing to 82 s.", "Gaussian-process model of a hybrid's correction to the bands, 3 runs: 2 s each on 4 vCPUs, summing to 6 s.", "HSE06+SOC single point with band energies, 2 runs (12 atoms, 30 k-points, light settings): 74 s (bands at 12 k-points) and 2.1 min (bands at 18 k-points) on 16 vCPUs (Intel Xeon).", "BoltzTraP2, band interpolation and Boltzmann transport (12 atoms, 9 bands, 210 irreducible k-points): 5 s on 4 vCPUs (Intel Xeon).", "BoltzTraP2, band interpolation and search for valleys (12 atoms, 9 bands, 210 irreducible k-points): 2 s on 4 vCPUs (Intel Xeon).", "Together these used 76 vCPU-minutes."]}}